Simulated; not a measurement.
{"formula": "SrZnOS", "space_group": "P6_3mc", "property": "refractive index and optical absorption", "method": {"name": "r²SCAN by independent particles, moved to HSE06's gap, without excitons, local fields, phonons or spin–orbit coupling", "program": "dft", "known_error": "In our tests on 54 crystals with direct gaps over 1.2 eV, it missed the refractive index measured below the gap by 3% on average, while Abbe numbers were about a quarter too high, and absorption near the edge was often only half the measured."}, "notes": ["The onsets share the error of HSE06's gap. In our tests on 150 semiconductors to which it gave 1 to 4 eV, HSE06 missed the measured gap by 0.3 eV on average, and was up to about 1 eV too narrow in ionic ones.", "The remaining notes are on the crystal's structure and ground state.", "The gap in r²SCAN is typically 20 to 30% too narrow, by our tests."], "values": {"refractive_index_at_long_wavelengths": 2.07, "electronic_permittivity": 4.27, "refractive_index_at_589_nm": 2.13, "refractive_index_at_589_nm_by_polarisation": {"across c": 2.18, "along c": 2.02}, "birefringence_at_long_wavelengths": 0.134, "birefringence_at_589_nm": 0.158, "abbe_number": 22, "onset_of_direct_absorption_at_1_per_μm_eV": 3.84, "onset_above_band_gap_eV": 0.02, "onset_of_direct_absorption_at_10_per_μm_eV": 4.45, "direct_absorption_at_589_nm_per_μm": 0, "efficiency_of_an_ideal_solar_cell_0.5_μm_thick_by_direct_absorption_percent": 0.2}, "structure": {"cell": {"a": 3.911, "c": 11.575}, "sites": [["Sr", "2b", "1/3", "2/3", 0], ["Zn", "2a", 0, 0, 0.2307], ["O", "2a", 0, 0, 0.0678], ["S", "2b", "1/3", "2/3", 0.3038]], "relaxed_in": "r²SCAN", "starting_structure": "a calculated one, made by putting other elements into a structure from the Materials Project or the Crystallography Open Database and relaxing it with the learned potential PET-OMat"}, "ground_state": {"method": "r²SCAN", "program": "dft", "energy_above_hull_meV_per_atom": 0, "magnetic_order": "none"}, "notes_on_the_results": {"notes": ["Every transition is moved up by 0.69 eV, which makes the least direct gap 3.82 eV, as in HSE06. That is also its band gap.", "The transition across r²SCAN's least direct gap, at Γ, is allowed: its Kane energy 2|p|²/m is 9.13 eV, as a mean over polarisations (12 across c and 4.2 along c). That is summed over the 3 transitions within about 0.03 eV of the lowest.", "The polarisations' onsets lie close together: their spread, from where one reaches 1 per μm to where all do, is 0.02 eV.", "Up to 11 eV, the mean ε₂, smoothed, has peaks of 5.0 at 5.8 eV, 7.8 at 6.8 eV and 8.4 at 7.7 eV."]}, "run_times": {"this_property": ["HSE06 single point with band energies (8 atoms, 50 k-points, bands at 2 k-points): 8 s on 16 vCPUs (AMD EPYC).", "r²SCAN single point with independent-particle optics, 2 runs (8 atoms, 147 k-points): 9 s (1 k-point for the optics, 25 empty bands) and 2.2 min (41 empty bands) on 4 vCPUs (AMD EPYC).", "Together these used 12 vCPU-minutes."]}}